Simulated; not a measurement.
{"formula": "Cu2B2SeS3", "space_group": "C2", "property": "large polarons", "method": {"name": "r²SCAN, by Fröhlich's model and Feynman's solution of it, from the band masses, the Born charges and the vibrations at Γ", "program": "dft", "known_error": "In our tests on six simple semiconductors and halides, the electrons' coupling lay within 20% of the value that follows from measurements in five (listed by Devreese, arXiv:cond-mat/0004497) and was half of it in CuCl (whose measured phonon we took from memory), and holes, edges of d or f bands and compounds of Pb, Bi or Po weren't tested."}, "notes": ["Spin–orbit coupling is left out. Where an edge is made of the levels of Se, other than s levels, it can change that carrier's mass severalfold, and the other values change with the mass.", "Masses are in electron masses, at the polar phonons' energy from each band edge, and α is the Fröhlich coupling. The model leaves out short-range forces, which can trap a carrier whatever its α.", "Here k is in the reciprocal vectors of the cell that is given.", "The remaining notes are on the crystal's structure and ground state.", "r²SCAN puts Cu's and Ag's filled d levels too high, so such a compound's gap is typically 0.6 to 1.1 eV too narrow, and can close."], "structure": {"cell": {"a": 10.436, "b": 5.014, "c": 5.116, "beta": 118.37}, "sites": [["Cu", "4c", 0.1335, 0, 0.8728], ["B", "4c", 0.1283, 0.5226, 0.3879], ["Se", "2a", 0, 0.3104, 0], ["S", "2b", 0, 0.7168, 0.5], ["S", "4c", 0.2499, 0.7674, 0.3059]], "relaxed_in": "r²SCAN", "starting_structure": "a calculated one from the Open Quantum Materials Database"}, "values": {"electron_frohlich_coupling": 0.172, "electron_polaron_binding_meV": 11, "electron_polaron_mass_m_e": 0.46, "hole_frohlich_coupling": 0.214, "hole_polaron_binding_meV": 13, "hole_polaron_mass_m_e": 0.69, "mean_longitudinal_polar_phonon_meV": 61}, "ground_state": {"method": "r²SCAN", "program": "dft", "energy_above_hull_meV_per_atom": 21, "magnetic_order": "none"}, "notes_on_the_results": {"notes": ["ε∞ is 8.08 and ε₀ is 9.32, and 1/ε∞ − 1/ε₀, as a mean over directions, is 0.0166. The longitudinal polar modes that screen most lie between 24 and 82 meV. One mean stands for them only roughly.", "Electrons, at Γ: the conductivity mass is 0.45, and α uses ⟨√m⟩² = 0.46. Summed over the polar modes, α is 0.17, and with a mean phonon of 62 meV the length √(ħ/2mω) is 11.6 Å. The polaron is bound by 10.6 meV, and its mass is 0.46. Another valley at a point near k = (1, 0.24, 0), 0.15 eV further from the gap, is left out.", "Holes, at Γ: the conductivity mass is 0.66, and α uses ⟨√m⟩² = 0.70. Summed over the polar modes, α is 0.21, and with a mean phonon of 61 meV the length √(ħ/2mω) is 9.4 Å. The polaron is bound by 13.1 meV, and its mass is 0.69. With the band's anisotropy, the coupling adds to the polaron's mass, to first order, as α = 0.26 would in a round band. By direction and band, the masses run from about 0.30 to 3.1 or more, so one mass stands for them only roughly.", "Each band within 0.12 eV of an edge is calculated out to 0.4 Å⁻¹ from it, and interpolated smoothly between the calculated directions. The conductivity mass is from the carriers' mean squared speed in those bands, by Boltzmann's weights. Their kT is set to two fifths of the phonons' energy, so that a parabolic band's current would be carried at that energy.", "For the coupling and the range of masses, a band is taken as a parabola in each direction, which understates α and the polaron's mass where it flattens further out. Where it doesn't reach the phonons' energy, the parabola is fitted where it comes nearest to that, and is rough. In the coupling, a split-off band counts by its Boltzmann factor at 300 K, or is left out if it's over 0.04 eV away and flat in some direction. A polaron's mass is the conductivity mass times the factor that Feynman's whole solution gives for the ellipsoid that best fits its band."]}, "run_times": {"this_property": ["r²SCAN DFPT Γ-point phonons, permittivity and Born charges with their ground state (8 atoms, 128 k-points, further k-points of its own for the field's response): 28 s on 16 vCPUs (AMD EPYC).", "r²SCAN single point with band energies, 5 runs (8 atoms, 75 k-points): from 8 s (bands at 15 k-points) to 53 s (bands at 169 k-points) on 4 vCPUs, summing to 92 s.", "Together these used 14 vCPU-minutes."]}}